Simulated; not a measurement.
{"subject": "Diffusion of one C adatom on bare α-quartz SiO₂(0001), closed by siloxane bridges", "series": ["Adatoms on bare α-quartz SiO₂(0001), closed by siloxane bridges, in which the adatom changes", "C adatoms on bare faces of compounds and semiconductors, in which the substrate changes"], "substrate": "The cell has H₁₄O₇₇Si₃₅ and one adatom, in 12.88 × 12.88 Å at 120°, and is 23.4 Å high. The slab was cut from the bulk crystal, with five planes of Si. Its lowest layers are held at the bulk's places, and their cut bonds are capped with OH. Its top was annealed with the learned potential PET-MAD-S 1.6, and r²SCAN+rVV10 then chose among several forms. Its lattice constants are r²SCAN+rVV10's. Its highest filled level lies at its back. The clean slab was relaxed in each semilocal method, also from one random shake, which found nothing lower by over 0.02 eV.", "method": {"r²SCAN+rVV10": "Plane-wave PAW in the DFT code, with a cutoff of 570 eV (the middle of a smooth one), 2 × 2 k-points centred on Γ, Gaussian smearing of 0.01 eV extrapolated to zero, and a dipole correction. Spin is collinear, with a free moment. Each site and saddle is converged to 0.03 eV/Å on DFT's own forces, and each saddle's DFT curvature along its path is negative or nearly zero, unless a doubt says otherwise. Forces had an SCF tolerance of 1e-6 eV an atom, which is looser than the default. Each energy had the default, and the program's search for lower electronic states.", "rev-vdW-DF2": "Converged in the same way in the same cell, with a cutoff of 510 eV. r²SCAN+rVV10's points didn't give its barriers, so it had a search of its own, from those paths.", "PBEsol": "Converged in the same way in the same cell, with a cutoff of 510 eV. r²SCAN+rVV10's points didn't give its barriers, so it had a search of its own, from those paths.", "HSE06+D3(BJ)": "Single points on r²SCAN+rVV10's structures, at 510 eV, with the search for lower electronic states. D3 has its published weights, under which its coefficients can jump along a path, so the barriers are HSE06's without it. Only each route's highest saddle was repeated.", "search": "The learned potential PET-MAD-S v1.6.0 and then PET-OMat-S v1.0.0, corrected to this case's 249 r²SCAN+rVV10 points, proposed the structures. From 18 unlike places it found 13 sites and traced 38 paths between sites. Exchange with the surface's atoms isn't covered. Every energy here is DFT's, but which sites a saddle joins, and the stability of each point in other directions, rest on that corrected potential. Routes that stop at a minimum beneath the surface weren't sought.", "left_out": "The energies have no zero-point or thermal part, and no spin–orbit coupling. The cell is neutral, and the surface has no defects but those named."}, "known_errors": ["Against 87 measured barriers on flat faces, mostly of metals, r²SCAN+rVV10's median error is 26% (0.08 eV), more often too high than too low, which misses our mark of 20%. Between cases that share an adatom or a substrate and differ by over 0.1 eV, it has the right order in 169 of 186 pairs, with a mean error of 47% of the mean difference. The measurements have errors too, and those of different laboratories sometimes differ severalfold. Only 9 of them aren't on metals (Ge(001), Si(001), TiO2(110), graphene), and there the median error is 31% (0.09 eV), or 26% in PBEsol.", "Against 26 measured adsorption energies of metal atoms, nearly all on metals, r²SCAN+rVV10's median error is 26% (0.53 eV; always guessing the measured median gives 15%), and it binds too strongly in 21. That misses our mark of 10%.", "A harder search from other starts, begun on another potential, was made for 19 random cases of this sort (4 slower ones, on the less symmetric faces above all, had not ended, and may do worse). It changed 1 of 18 barriers by over 0.03 eV (+0.12 eV), and 3 more had a value in only one of the searches. Rearranged structures are only met by chance, and it met one over 0.1 eV below the usual search's lowest in 4 of those cases. In one its lowest site was 0.1 eV (3%) lower.", "Thicker or wider slabs of this sort weren't tried with an adatom."], "meanings": "An adsorption energy is from the clean slab and the free atom, and is negative where the atom binds. A barrier for hopping is the highest saddle on the lowest route that was found from the adatom's lowest site to a copy of it, less that site's energy. A structure counts as rearranged, and not as a site, if an atom of the slab has left its place, or if the adatom lies over 2 Å below where it would touch the slab from above (by covalent radii).", "doubts": ["Some of these results are doubtful; see the notes after them."], "energies_eV": {"barrier for hopping, in the easiest direction": {"r²SCAN+rVV10": 1.008, "HSE06": 1.076}, "adsorption energy": {"r²SCAN+rVV10": -1.038, "rev-vdW-DF2": -1.299, "PBEsol": -1.705, "HSE06+D3(BJ)": -1.107}}, "not_found": ["rev-vdW-DF2 has no barrier for hopping in the easiest direction, as its search ended with no route whose site and highest saddle it had both matched to converged ones.", "PBEsol has no barrier for hopping in the easiest direction, as its search ended with no route whose site and highest saddle it had both matched to converged ones."], "agreement_between_methods": ["The barrier for hopping spans 0.068 eV among these 2 methods, or 7% of their mean size.", "The adsorption energy spans 0.667 eV among these 4 methods, or 52% of their mean size.", "They agree on the sign of each energy that more than one of them gives."], "routes_in_r²SCAN+rVV10": {"barrier for hopping, in the easiest direction": "Routes of this height span the whole plane. On the corrected potential one of them has 7 moves, of 1.0, 0.8, 3.0, 2.0, 1.9, 0.8 and 1.0 Å, and advances by (3.7, 3.2) Å."}, "sites_and_saddles_in_r²SCAN+rVV10": {"lowest site": {"nearest_neighbours_A": "1 O at 1.30, 1 Si at 1.85", "height_over_the_clean_slab's_outermost_atom_A": 0.68, "most_displaced_atom_of_the_slab": "O, by 1.06 Å, with its neighbours 1 C at 1.30, 1 Si at 1.66 Å", "adatom's_Bader_charge_e": -0.1, "adatom's_Hirshfeld_moment_muB": 0.03, "highest_filled_and_lowest_empty_level_at_the_sampled_k_points_from_the_vacuum_eV": {"r²SCAN+rVV10": [-5.71, -3.5], "HSE06+D3(BJ)": [-6.32, -3.16]}, "atoms_around_the_adatom_A": "C 0.00 0.00 0.00; O 1.26 0.32 0.01; Si -0.92 -0.88 -1.34; Si 2.22 -0.27 -1.21; O -2.40 -0.34 -1.01; O -0.68 -2.43 -0.94; O -1.60 2.27 -0.90; O -0.81 -0.73 -2.98; O 1.65 -0.34 -2.71; O 2.59 -1.75 -0.74; Si -2.70 1.19 -1.38; O 1.70 2.91 -0.83; O 3.39 0.82 -1.18; Si 0.56 -0.79 -3.84; Si 3.09 2.39 -1.44"}, "saddle of the hop": {"energy_over_the_lowest_site_eV": 1.008, "nearest_neighbours_A": "1 O at 1.49, 1 Si at 1.90", "height_over_the_clean_slab's_outermost_atom_A": 1.15, "most_displaced_atom_of_the_slab": "O, by 0.44 Å", "adatom's_Bader_charge_e": -0.21, "adatom's_Hirshfeld_moment_muB": 1.44, "cell's_moment_muB": 2.0, "highest_filled_and_lowest_empty_level_at_the_sampled_k_points_from_the_vacuum_eV": {"r²SCAN+rVV10": [-5.9, -3.89], "HSE06+D3(BJ)": [-6.95, -3.35]}, "adatom's_rough_share_of_the_motion_along_the_path": 0.31, "atoms_around_the_adatom_A": "C 0.00 0.00 0.00; O 0.54 0.57 -1.26; Si -0.93 -0.60 -1.54; O -2.39 0.04 -1.30; O -0.84 -2.20 -1.37; Si 1.97 0.04 -1.92; O 2.31 -1.39 -1.28; O -0.76 -0.42 -3.20; O -1.79 2.63 -1.41; O 3.04 1.16 -1.53; Si -2.82 1.48 -1.83; O 1.46 3.29 -1.23; O 1.75 -0.07 -3.50"}, "other site 1": {"energy_over_the_lowest_site_eV": 0.076, "nearest_neighbours_A": "1 O at 1.30, 1 Si at 1.84", "height_over_the_clean_slab's_outermost_atom_A": 0.69, "most_displaced_atom_of_the_slab": "O, by 1.05 Å, with its neighbours 1 C at 1.30, 1 Si at 1.66 Å", "adatom's_Bader_charge_e": -0.11, "adatom's_Hirshfeld_moment_muB": 0.03, "highest_filled_and_lowest_empty_level_at_the_sampled_k_points_from_the_vacuum_eV": {"r²SCAN+rVV10": [-5.69, -3.47]}, "atoms_around_the_adatom_A": "C 0.00 0.00 0.00; O -1.28 -0.24 0.00; Si 1.17 -0.53 -1.32; Si -1.99 -1.10 -1.23; O 1.55 -2.01 -0.78; O 2.34 0.58 -1.17; O 0.63 2.66 -0.83; O 0.94 -0.66 -2.93; Si 2.03 2.14 -1.43; O -1.73 -2.64 -0.87; O -1.56 -0.81 -2.77; O -2.66 2.03 -0.94; O -3.48 -0.58 -1.04; Si -0.34 -1.00 -3.84; Si -3.76 0.97 -1.41; Si 2.88 -2.71 -1.32"}, "other site 2": {"energy_over_the_lowest_site_eV": 0.262, "nearest_neighbours_A": "1 O at 1.31, 1 Si at 1.78", "height_over_the_clean_slab's_outermost_atom_A": 0.59, "most_displaced_atom_of_the_slab": "O, by 1.03 Å, with its neighbours 1 C at 1.31, 1 Si at 1.63 Å", "adatom's_Bader_charge_e": -0.15, "adatom's_Hirshfeld_moment_muB": 1.3, "cell's_moment_muB": 2.0, "highest_filled_and_lowest_empty_level_at_the_sampled_k_points_from_the_vacuum_eV": {"r²SCAN+rVV10": [-5.44, -3.27]}, "atoms_around_the_adatom_A": "C 0.00 0.00 0.00; O 0.60 -1.15 -0.18; Si -0.29 1.32 -1.15; Si 1.89 -1.24 -1.16; O -1.80 1.78 -0.79; O 0.87 2.41 -0.93; O -0.32 0.93 -2.75; O -2.72 -0.76 -0.90; O 3.03 -0.31 -0.51; Si -2.94 0.78 -1.35; O 1.76 -0.84 -2.74; O -0.50 -3.42 -0.66; O 2.15 -2.83 -1.06; Si 0.91 -3.82 -1.33; Si -1.52 0.70 -3.81"}}, "in_the_other_searches": {"rev-vdW-DF2": {"lowest site": {"nearest_neighbours_A": "1 O at 1.30, 1 Si at 1.91", "size_of_the_adatom's_moment_muB": 0.02}}, "PBEsol": {"lowest site": {"nearest_neighbours_A": "1 O at 1.29, 1 Si at 1.89", "size_of_the_adatom's_moment_muB": 0.02}}}, "clean_surface": {"band_edges_on_a_Γ_centred_3x3_mesh_from_the_vacuum_eV": {"r²SCAN+rVV10": [-8.75, -2.25], "HSE06+D3(BJ)": [-9.68, -1.99]}, "the_same_at_the_k_points_of_the_adatom's_runs,_which_can_miss_the_edges": {"r²SCAN+rVV10": [-8.75, -2.25], "HSE06+D3(BJ)": [-9.68, -1.99]}}, "free_atom": {"moment_muB": {"r²SCAN+rVV10": 2.0, "rev-vdW-DF2": 2.0, "PBEsol": 2.0, "HSE06+D3(BJ)": 2.0}}, "notes_on_the_results": {"doubts": ["The search in r²SCAN+rVV10 ended with a site or path that DFT hadn't converged and that might change a barrier.", "r²SCAN+rVV10 converged on a lower saddle than the one given, which the search's last paths don't include, so it may have missed a lower route.", "r²SCAN+rVV10 converged on a lower minimum than the one given, which the search's last paths don't include, so it may have missed a lower site.", "The search met a structure in which the atom has gone beneath the surface, or displaced or reacted with its atoms, and which is 2.69 eV lower in rev-vdW-DF2 and 2.45 eV lower in PBEsol. So any barriers are those of a metastable adatom, and the barrier to that structure, which wasn't calculated, may be lower.", "In r²SCAN+rVV10 a path between sites that is lower than the hop leads down into a rearranged structure, on the corrected potential. It wasn't counted as a hop, so the atom may well sink or react before it hops, and no rates are given.", "In r²SCAN+rVV10 the spin differs between a site and its saddle. The barrier assumes that it changes freely, and a crossing of the two states elsewhere on the path could lie higher."]}, "run_times": ["r²SCAN+rVV10 relaxation of a clean slab (126 atoms): 133 s on 16 vCPUs (AMD EPYC).", "search for sites and paths on the learned potential PET-MAD-S v1.6.0 (127 atoms): 8,354 s on 16 vCPUs (AMD EPYC).", "r²SCAN+rVV10 single points that steer the search in the DFT code, 40 runs (127 atoms): 183 to 8,214 s each on 16 vCPUs (AMD EPYC, AMD EPYC 9755, Intel Xeon, Intel Xeon 6975P-C, Intel Xeon Platinum 8488C).", "search for sites and paths on the learned potential PET-OMat-S v1.0.0, corrected to the DFT points so far, 20 runs (127 atoms): 4,273 to 13,462 s each on 16 vCPUs (AMD EPYC, Intel Xeon).", "r²SCAN+rVV10 points that settle a minimum, and its search for lower states, in the DFT code, 3 runs (127 atoms): 393 to 932 s each on 16 vCPUs (AMD EPYC, Intel Xeon).", "r²SCAN+rVV10 points that settle a saddle, and its search for lower states, in the DFT code, 8 runs (127 atoms): 517 to 4,960 s each on 16 vCPUs (AMD EPYC, Intel Xeon).", "r²SCAN+rVV10 single points that steer the search in the DFT code, 13 runs (127 atoms): 16 to 30 s each on one H100.", "r²SCAN+rVV10 points that settle a saddle, and its search for lower states, in the DFT code, 10 runs (127 atoms): 46 to 262 s each on one H100.", "r²SCAN+rVV10 points that settle a minimum, and its search for lower states, in the DFT code, 4 runs (127 atoms): 46 to 104 s each on one H100.", "r²SCAN+rVV10 single point of a clean slab, with the search for lower states, in the DFT code (126 atoms): 94 s on 16 vCPUs (AMD EPYC).", "r²SCAN+rVV10 states of a free atom in the DFT code (1 atoms): 98 s on 8 vCPUs (Intel Xeon).", "r²SCAN+rVV10 single point of a clean slab, for its band edges, in the DFT code (126 atoms): 9 s on one H200.", "rev-vdW-DF2 relaxation of a clean slab, 2 runs (126 atoms): 51 to 111 s each on 16 vCPUs (AMD EPYC).", "rev-vdW-DF2 single point of a clean slab, with the search for lower states, in the DFT code (126 atoms): 117 s on 16 vCPUs (AMD EPYC).", "rev-vdW-DF2 states of a free atom in the DFT code (1 atoms): 228 s on 8 vCPUs (AMD EPYC 9755).", "rev-vdW-DF2 points that settle a minimum, and its search for lower states, in the DFT code, 6 runs (127 atoms): 33 to 70 s each on one H100.", "rev-vdW-DF2 points that settle a saddle, and its search for lower states, in the DFT code, 12 runs (127 atoms): 37 to 129 s each on one H100.", "rev-vdW-DF2 single points that steer the search in the DFT code, 22 runs (127 atoms): 12 to 43 s each on one H100.", "PBEsol relaxation of a clean slab, 2 runs (126 atoms): 35 to 86 s each on 16 vCPUs (AMD EPYC).", "PBEsol single point of a clean slab, with the search for lower states, in the DFT code (126 atoms): 106 s on 16 vCPUs (AMD EPYC).", "PBEsol states of a free atom in the DFT code (1 atoms): 78 s on 8 vCPUs (Intel Xeon).", "PBEsol points that settle a minimum, and its search for lower states, in the DFT code, 5 runs (127 atoms): 27 to 107 s each on one H100.", "PBEsol points that settle a saddle, and its search for lower states, in the DFT code, 16 runs (127 atoms): 40 to 271 s each on one H100.", "PBEsol single points that steer the search in the DFT code, 40 runs (127 atoms): 16 to 55 s each on one H100.", "HSE06+D3(BJ) single point of a clean slab, with the search for lower states, in the DFT code (126 atoms): 33 s on one H200.", "HSE06+D3(BJ) states of a free atom in the DFT code (1 atoms): 157 s on 8 vCPUs (AMD EPYC 9755).", "HSE06+D3(BJ) single point of a clean slab, for its band edges, in the DFT code (126 atoms): 13 s on one H100.", "HSE06+D3(BJ) single points, with the search for lower states, in the DFT code (127 atoms): 102 s on one H100."]}